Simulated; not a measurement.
{"formula": "CsKAgF6", "space_group": "C2", "property": "relaxed structure and formation energy", "method": {"name": "r²SCAN", "program": "dft", "known_error": "On oxides and halides in our tests, it missed measured formation enthalpies by 0.07 eV per atom and volumes by 1% on average. Its competing phases and elements may have used any of our builds. Put on one zero, their energies agreed within 0.13 meV per atom in nine of ten, but about one magnetic run in fifty ended in another state."}, "notes": ["A learned potential took the relaxation's first steps, and DFT finished it. No distortion of lower symmetry was looked for, except any that an order of spins or orbitals brings, so the crystal may be unstable against one.", "The hull is built from a list of measured and predicted phases of these elements, in the same method. Most of those were relaxed by a learned potential and then loosely by DFT, which in a few left the potential's cell as it was.", "In our tests the cohesive energies of 22 transition metals missed by 0.4 eV per atom on average, and a compound carries its elements' errors in proportion.", "A label such as F1 counts that element's sites, in the structure's order.", "The formation energy is relative to bcc Cs, bcc K, fcc Ag and F₂ molecules.", "Our list of phases has no other structure of this formula, so none was compared.", "r²SCAN can choose the wrong magnetic order, or give one to a crystal that really has none."], "caution": "Some of these results are doubtful; see the notes after them.", "structure": {"cell": {"a": 6.456, "b": 10.674, "c": 5.902, "beta": 89.48}, "sites": [["Cs", "2a", 0, 0, 0], ["K", "2b", 0, 0.3245, 0.5], ["Ag", "2b", 0, 0.6665, 0.5], ["F", "4c", 0.1295, 0.5381, 0.318], ["F", "4c", 0.1311, 0.7944, 0.318], ["F", "4c", 0.239, 0.1689, 0.2901]], "relaxed_in": "r²SCAN", "before_relaxation": {"source": "a calculated one from the Alexandria database", "space_group": "C2", "cell": {"a": 6.552, "b": 11.025, "c": 5.739, "beta": 90.04}, "sites": [["Cs", "2a", 0, 0, 0], ["K", "2b", 0, 0.3262, 0.5], ["Ag", "2b", 0, 0.6649, 0.5], ["F", "4c", 0.1242, 0.5367, 0.3069], ["F", "4c", 0.1283, 0.7921, 0.3078], ["F", "4c", 0.2285, 0.1683, 0.2884]]}}, "values": {"formation_energy_eV_per_atom": -1.967, "energy_above_hull_meV_per_atom": 56, "cohesive_energy_eV_per_atom": 3.04, "band_gap_eV": 0.7, "gap_is_direct": true, "least_direct_gap_eV": 0.7, "density_g_per_cm3": 3.22, "volume_Å3_per_atom": 22.59, "magnetic_order": "ferromagnetic", "kind_of_order_is_decided_in_this_method": false, "net_moment_μB_per_formula_unit": 1.0, "dimensions_of_bonding": 3, "is_polar": true, "nearest_neighbours_Å": {"Ag–F": 1.93, "K–F": 2.58, "Cs–F": 2.93}, "neighbours": {"Cs": "6 F (2 at 2.93, 2 at 3.01 and 2 at 3.05 Å) [CsF₆ octahedron, angles 82 to 105°]", "K": "6 F (2 at 2.58, 2 at 2.64 and 2 at 2.65 Å)", "Ag": "6 F (4 at 1.93 and 2 at 2.10 Å) [AgF₆ octahedron]", "F1": "1 Ag at 1.93 Å, 1 K at 2.65 Å and 1 Cs at 3.05 Å", "F2": "1 Ag at 1.93 Å, 1 K at 2.64 Å and 1 Cs at 3.01 Å", "F3": "1 Ag at 2.10 Å, 1 K at 2.58 Å and 1 Cs at 2.93 Å"}, "shortest_distances_of_other_pairs_Å": {"K–Ag": 3.64}, "lowest_mixture_of_other_formulas": [{"formula": "Cs2AgF6", "space_group": "C2/m", "share_of_atoms": 0.5, "formation_energy_eV_per_atom": -2.033, "structure_is_from": "our own calculations"}, {"formula": "K2AgF6", "space_group": "C2/m", "share_of_atoms": 0.5, "formation_energy_eV_per_atom": -2.013, "structure_is_from": "Alexandria"}], "energy_above_that_mixture_meV_per_atom": 56}, "notes_on_the_results": {"notes": ["The lowest orders that were compared lie within 1 meV per magnetic atom of each other, so in this method the crystal would order only below about 10 K, if at all, unless other pairs of spins couple more strongly.", "The magnetic order is undecided, since the lowest states are too close to rank with confidence.", "The band gap is direct, at a point near k = (0.33, 0, −0.18). Both edges of the gap belong to the majority spin. The conduction bands are as low at the zone-boundary point k = (0, 0, 0.5), to within 0.01 eV. Here k is in the reciprocal axes of the conventional cell.", "Without a U, the gap in r²SCAN of a compound with moments on an open d shell can be several times too narrow."]}, "run_times": {"relaxation_and_ground_state": ["The learned potential PET-MAD, first guess at the structure, which DFT may not use (9 atoms): 8 s on 4 vCPUs (AMD EPYC).", "r²SCAN single point, 6 runs: from 13 s (9 atoms, 64 k-points, light settings) to 35 s (18 atoms, 32 k-points, spin-polarised, light settings) on 4 vCPUs (Intel Xeon), summing to 2.6 min.", "r²SCAN single point, 5 runs (spin-polarised): from 7 s (18 atoms, 32 k-points, light settings) to 25 s (9 atoms, 256 k-points) on 16 vCPUs, summing to 90 s.", "r²SCAN relaxation (9 atoms, 90 k-points, spin-polarised, 6 steps): 35 s on 16 vCPUs (Intel Xeon).", "r²SCAN single point with band energies, 2 runs (9 atoms, 192 k-points, spin-polarised): 25 s (bands at 22 k-points) and 29 s (bands at 170 k-points) on 16 vCPUs (Intel Xeon).", "Together these used 59 vCPU-minutes."]}}